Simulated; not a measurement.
{"formula": "Pd3Te2", "space_group": "Cmcm", "property": "electric field gradients and quadrupole couplings", "method": {"name": "r²SCAN", "program": "dft", "known_error": "In our tests on 74 crystals, 83 quadrupole couplings of various elements lay typically 10% from the measured ones, and within 25% four times in five, though small ones can be far off."}, "notes": ["The gradients are for atoms at rest. Vzz is the tensor's principal value of largest size. A site's number counts its element's sites in the structure's order.", "Spin–orbit coupling is left out, which can move the gradients at and beside Te. In our tests it moved some heavy elements' by next to nothing, and Bi's in Bi₂Se₃ by over half.", "The remaining notes are on the crystal's structure and ground state.", "A real form can lie above another if it is made at high pressure or temperature. DFT can also misrank two forms, as r²SCAN puts rutile above anatase, and hcp Co above bcc."], "caution": "Some of these results are doubtful; see the notes after them.", "values": {"sites": {"Pd1": {"Vzz_1e21_V_per_m2": null}, "Pd2": {"Vzz_1e21_V_per_m2": null}, "Te1": {"Vzz_1e21_V_per_m2": -12.8, "asymmetry": 0.65, "Vzz_axis": "at 53° to its shortest bond (to Pd)"}, "Te2": {"Vzz_1e21_V_per_m2": -1.74, "asymmetry": 0.79, "Vzz_axis": "along c"}}}, "structure": {"cell": {"a": 3.903, "b": 12.818, "c": 7.932}, "sites": [["Pd", "4c", 0, 0.4655, 0.25], ["Pd", "8f", 0, 0.3381, 0.5688], ["Te", "4a", 0, 0, 0], ["Te", "4c", 0, 0.2578, 0.25]], "relaxed_in": "r²SCAN", "starting_structure": "a calculated one from the Materials Project"}, "ground_state": {"method": "r²SCAN", "program": "dft", "energy_above_hull_meV_per_atom": 63, "magnetic_order": "none"}, "notes_on_the_results": {"notes": ["In 10²¹ V/m², Vzz comes out as +1.97 (asymmetry 0.55) at Pd1 and +3.14 (asymmetry 0.51) at Pd2. That isn't given as a value, since it's what is left of large parts that cancel, on which our codes have disagreed.", "At Te2, a coarser mesh of k-points changes the gradient by 6%.", "By Löwdin's projections, Te1's p orbital along the axis of Vzz holds 1.44 electrons, and the two across it 1.36 each on average; Te2's p orbital along the axis of Vzz holds 1.40 electrons, and the two across it 1.35 each on average. These counts move charge from anions to cations, so they compare only between sites with like neighbours, and to about 0.03 electron. So small an imbalance says little about the gradient.", "The remaining notes are on the crystal's structure and ground state.", "The crystal lies 63 meV per atom above another structure of this formula, one from OQMD in space group R32."]}, "run_times": {"this_property": ["r²SCAN single point with electric field gradients, 2 runs (10 atoms): 16 s (1,120 k-points) and 22 s (2,100 k-points) on 16 vCPUs (AMD EPYC).", "r²SCAN single point (10 atoms, 540 k-points): 67 s on 4 vCPUs (Intel Xeon).", "Together these used 15 vCPU-minutes."]}}